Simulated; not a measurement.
{"formula": "TlAlPo2", "space_group": "I4/mcm", "property": "refractive index and optical absorption", "method": {"name": "r²SCAN+rVV10 by independent particles, moved to HSE06's gap, without excitons, local fields, phonons or spin–orbit coupling", "program": "dft", "known_error": "In our test on PbTe, whose gap spin–orbit coupling nearly closes, this method falsely made it a solar cell of 28% efficiency."}, "notes": ["If p, d or f levels of Tl and Po form a band edge, spin–orbit coupling mixes them, which can brighten a weak or forbidden transition, though not one that parity forbids, and can shrink the spread between polarisations.", "The onsets share the error of HSE06's gap. In our tests on 56 compounds of Tl, Pb or Bi, HSE06 without spin–orbit coupling missed the measured gap by 0.5 eV on average, and was usually too wide.", "Coordinates of k are in the reciprocal axes of the conventional cell.", "The remaining notes are on the crystal's structure and ground state.", "Nearly all the compounds of Po from which the hull is built are copies of like elements' compounds, so a missing competing phase is likelier than usual.", "The ground state's two gaps alone don't show whether spin–orbit coupling has inverted the bands.", "Without spin–orbit coupling, the gap in r²SCAN+rVV10 of a compound of Pb, Bi or Po can be far wider than the real one, as it is in PbTe and Bi₂Te₃.", "With spin–orbit coupling a gap in r²SCAN+rVV10 is usually too narrow, unless the bands are inverted, so it needn't be nearer the real one than the gap without."], "caution": "Some of these results are doubtful; see the notes after them.", "values": {"refractive_index_at_long_wavelengths": 3.58, "electronic_permittivity": 12.8, "refractive_index_at_589_nm": 4.31, "refractive_index_at_589_nm_by_polarisation": {"across c": 4.18, "along c": 4.64}, "birefringence_at_long_wavelengths": 0.007, "birefringence_at_589_nm": 0.454, "abbe_number": null, "onset_of_direct_absorption_at_1_per_μm_eV": 1.02, "onset_above_band_gap_eV": 0.44, "onset_of_direct_absorption_at_10_per_μm_eV": 1.85, "direct_absorption_at_589_nm_per_μm": 21, "efficiency_of_an_ideal_solar_cell_0.5_μm_thick_by_direct_absorption_percent": 13.2}, "structure": {"cell": {"a": 8.686, "c": 6.963}, "sites": [["Tl", "4a", 0, 0, 0.25], ["Al", "4b", 0, 0.5, 0.25], ["Po", "8h", 0.1729, 0.6729, 0]], "relaxed_in": "r²SCAN+rVV10", "starting_structure": "a guess, made by putting other elements into another crystal's structure, with its cell estimated from like compounds, by learned potentials and a fit to DFT's volumes"}, "ground_state": {"method": "r²SCAN+rVV10", "program": "dft", "energy_above_hull_meV_per_atom": 0, "magnetic_order": "none"}, "notes_on_the_results": {"notes": ["Spin–orbit coupling takes much of HSE06's gap, so this spectrum, which lacks it, may be far from the real one.", "Every transition is moved up by 0.08 eV, which makes the least direct gap 0.58 eV, as in HSE06. That is also its band gap.", "The transition across r²SCAN+rVV10's least direct gap, at the zone-boundary point k = (1, 0, 0), is forbidden or nearly so: its Kane energy 2|p|²/m is under 0.01 eV. The first transition at that point whose mean Kane energy is 1 eV or more lies 1.23 eV higher.", "Direct absorption that is under 1 per μm, but can still matter in a thick piece, begins at the least direct gap of 0.58 eV.", "Some polarisation reaches 1 per μm at 0.95 eV, and at 1.80 eV all of them do, a spread of 0.85 eV. By axis, it is first reached at 0.95 eV across c and 1.80 eV along c.", "Up to 8 eV, the mean ε₂, smoothed by 0.1 eV, has a peak of 21 at 3.2 eV.", "Light of 589 nm lies above the direct gap, so the index there is the real part of a complex one, which we haven't tested and which can change fast with the wavelength. The mean index rises by 0.1086 from 656 to 486 nm, for an Abbe number of 30.4, which doesn't count, since the crystal absorbs at or near those wavelengths.", "Sunlight (AM1.5G) offers 63.3 mA/cm² above the band gap of 0.58 eV, of which a film 500 nm thick on a mirror, with no reflection at its front, absorbs 46.8. With only the radiative loss of a perfect absorber with that gap, a film's efficiency would be 13.2%.", "Spin–orbit coupling, which is left out, narrows the least direct gap by 0.25 eV, and may move the onsets by as much. A solar cell's efficiency could be far from this one.", "Spin–orbit coupling may invert these bands, which would make this spectrum's edge false."]}, "run_times": {"this_property": ["HSE06 single point with band energies (8 atoms, 4×4×4 k-mesh, bands at 2 k-points): 31 s on 16 vCPUs (Intel Xeon).", "r²SCAN+rVV10 single point with independent-particle optics, 2 runs (8 atoms, 5×5×5 k-mesh): 33 s (1 k-point for the optics, 14 empty bands) and 4.0 min (46 empty bands, k·p interpolation between the k-points) on 4 vCPUs (Intel Xeon).", "Together these used 26 vCPU-minutes."]}}